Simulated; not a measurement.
{"formula": "CoGa2O4", "space_group": "Imma", "property": "the electronic and static permittivities, Born charges and optical vibrations at Γ", "method": {"name": "the dielectric response, starting from the crystal as relaxed in revPBE+D3", "program": "our DFT code", "as_run": ["Our DFT code calculated the response to a field and the vibrations at Γ by perturbation theory in revPBE+D3, for the relaxed crystal, in its magnetic order and averaged over that order's domains."], "in_general": "Perturbation theory gives the electronic permittivity and, except in most magnets, the Born charges. Where it can't take the ground state's functional, another stands in. Harmonic vibrations give the ions' part. Against measurements, r²SCAN's electronic permittivity was typically 5% off (HSE06's 2%), at worst 31% high or 66% low, and the top frequency 3%. Across 120 crystals, r²SCAN's static permittivity was typically 4% off below 20, and 21% above. Our DFT code gives the electrons' response and force constants. A repeat uses VASP. Our own scripts take slopes where runs give only forces or Berry phases, impose symmetry and sum rules, find the modes, and apply Gonze and Lee's formulas.", "caveats": ["In our tests r²SCAN's ε∞ was 7% above measurement in GaAs, but 29% in Cu₂O, whose band edge has d states.", "The ground state's runs didn't search the filling of the open d or f shell, so a state of lower energy, perhaps with a gap, may have been missed.", "The real crystal is a cubic spinel with somewhat over half its Co on octahedral sites, mixed with Ga, and the rest on tetrahedral ones. This is an ordered model with all of it on octahedral sites, in Imma, whose a and b axes lie at 45° to the cube's."]}, "notes": ["Our DFT code calculated the response to a field and the vibrations at Γ by perturbation theory in revPBE+D3, for the relaxed crystal, in its magnetic order and averaged over that order's domains."], "caution": "Some of these results are doubtful; see the notes after them.", "values": {"electronic_permittivity": null, "static_permittivity": null, "refractive_index": null, "birefringence": null, "lowest_optical_vibration_at_Γ_in_cm⁻¹": null, "highest_vibration_at_Γ_without_the_longitudinal_shift_in_cm⁻¹": null, "highest_vibration_at_Γ_with_the_longitudinal_shift_in_cm⁻¹": null}, "structure": {"cell": {"a": 5.765, "b": 5.985, "c": 8.46}, "sites": [["Co", "4c", 0.25, 0.25, 0.25], ["Ga", "4a", 0, 0, 0], ["Ga", "4e", 0, 0.25, 0.6347], ["O", "8h", 0, 0.0052, 0.2354], ["O", "8i", 0.2363, 0.25, 1.0002]], "relaxed_in": "revPBE+D3", "starting_structure": "a calculated one from the Alexandria database"}, "notes_on_the_results": {"notes": ["This tool's values are printed only as calculated, and are too unsure to count as results. In revPBE+D3 the gap is only 0.09 eV, which is under the limit that we set for relying on the response to a field.", "Electronic permittivity ε∞, with the ions held: 15.28 along a, 5.84 along b and 5.52 along c, with a mean of 8.88. Well below the gap and above the vibrations, the mean gives a refractive index of 2.980, and the birefringence is 1.561. In revPBE+D3, whose gaps are usually too narrow, the least direct gap is only 0.18 eV, so the index and the figures that follow from it may be too large. In our tests r²SCAN's ε∞ was 7% above measurement in GaAs, but 29% in Cu₂O, whose band edge has d states.", "Born charges in e, as means over directions: Co +1.94 (principal values +1.71, +1.97 and +2.15), Ga1 +3.28, Ga2 +3.11, O1 −2.04 (principal values −2.50, −1.85 and −1.76), O2 −2.13 (principal values −2.62, −2.00 and −1.77).", "Static permittivity, with the ions free and the cell held: 23.0 along a, 12.4 along b and 11.5 along c, with a mean of 15.7. Of the 6.79 that the ions add to the mean, 1.57 comes from the vibration at 374 cm⁻¹ (kinetic energy 66% O and 34% Ga), 1.40 from that at 357 cm⁻¹ (65% O and 32% Co) and 1.35 from that at 375 cm⁻¹ (69% O and 24% Ga). The lowest vibration that adds 0.1 or more is at 139 cm⁻¹ (65% Co and 26% Ga), and adds 0.26. The polar vibrations' mean frequency, weighted by what each adds and taken over inverse squares, is 301 cm⁻¹.", "Optical vibrations at Γ, without the longitudinal shift, run from 129 to 678 cm⁻¹, and number 39. The lowest one's kinetic energy is 60% Co and 31% Ga, and the highest one's 100% O. With the field that a long polar wave brings, the polar vibrations reach 664 cm⁻¹ at most, so the highest frequency is still the 678 of one that isn't polar."], "on_the_method": {"caveats": ["This tool's values are printed only as calculated, and are too unsure to count as results.", "In revPBE+D3, whose gaps are usually too narrow, the least direct gap is only 0.18 eV, so the index and the figures that follow from it may be too large.", "D3's coefficients change steeply with this crystal's size, which may have given it a false cell, energy, modulus or magnetic order."]}}, "run_times": {"this_calculation": ["Our DFT code, revPBE+D3 DFPT Γ-point phonons, permittivity and Born charges with their ground state (28 atoms, 160 k-points, 320-point k-mesh for the field's response in a reduced basis, spin-polarised): 99 min on 32 vCPUs (AMD EPYC)."]}}